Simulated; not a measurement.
{"property": "how strain changes a hop's barrier", "host": "3C-SiC", "formula": "SiC", "defect": "an interstitial Ge", "symbol": "Ge_i", "method": "Plane-wave PAW DFT, in a supercell of 256 sites with one k-point away from Γ, Gaussian smearing of 0.01 eV and no symmetry, at 0 K and without vibrations, dispersion or spin–orbit coupling. The starts are the lowest form and the highest saddle of the lowest path for long-range travel that a search with elastic bands had found in r²SCAN, without strain and with an older build. r²SCAN relaxed the atoms to 0.005 eV/Å without strain, and to 0.01 at each strain of the series. The saddle, to twice those forces, came from a minimum-mode search that tested its curvature and order once but not its ends, and was mostly followed by relaxations across that mode and our own Newton steps along it. HSE06, PBEsol and DD-r²SCAN each moved the atoms again, without strain. Each method has its own lattice and elastic constants, and its cutoff's middle is 450 eV in r²SCAN, 390 eV in HSE06, 390 eV in PBEsol and 450 eV in DD-r²SCAN. DD-r²SCAN is a dielectric-dependent global hybrid on r²SCAN, whose 15.3% of exact exchange is the inverse of r²SCAN's optical permittivity. Each relaxed cell was searched for lower electronic states. A strained one starts from the unstrained structure and magnetic order, so another form may come lower under strain. Dipoles come from the stress less the perfect supercell's, averaged over the defect's own symmetry.", "known_error": "This kind missed its check against measurements. The main methods missed five measured migration volumes, all small, by 93% of their mean size on average. Only one was in a host with a gap, germanium, where r²SCAN has the right sign but over twice the size. No saddle's anisotropy was checked. A migration volume can depend on the supercell's size, mostly in oxides and Ge. In r²SCAN a larger supercell changed 13 of 77 migration volumes by over 10% and 0.5 Å³, with a median of 19% among those. Ten of them were among the 32 in oxides, and two among the five in Ge.", "definitions": "Strain and stress are positive in tension. The conventional cell's a lies along x and its b in the plane of x and y, and tensors are listed as xx, yy, zz, yz, xz and xy. The elastic dipole is minus the formation energy's slope in the strain, with the atoms' chemical potentials fixed. The relaxation volume is that energy's slope in the pressure, where 1 Å³ is 6.24 meV/GPa. It's the crystal's change of volume at a fixed number of sites. An atom's listed neighbours are only its nearest, and may leave out bonds that are over about a tenth longer. The barrier is the saddle's energy over the lowest form's, which needn't lie beside it, and leaves out the defect's formation. The migration dipole is the saddle's less the mean over the lowest form's orientations, and a positive migration volume means that pressure raises the barrier. Under biaxial strain the crystal is a film on the named plane with a free face, and under uniaxial stress a bar along the named direction with free sides, both by linear elasticity. Slopes are for the printed orientation under each equivalent plane or direction. The series takes at each sign the one that lowers the energy most, as if the defect could turn, and does so for the form and the saddle separately, so it gives the easiest copy of this hop, which needn't be enough for long-range travel. The barrier's slopes hold only while a strain splits the lowest form's orientations by less than kT.", "notes": ["In its lowest form the added Ge has taken a site of C, and the atom between the sites is the C that it ousted.", "Another path's top lay within 0.15 eV of this saddle, and could come lower under strain.", "This charge needn't be the stable one at a given Fermi level.", "The series changes the barrier by more than the margin at which the search met another form. No such rival was strained, so at the larger strains this needn't be the barrier to travel.", "HSE06 has no value for the saddle, since its spin was shared out differently.", "PBEsol has no value for the saddle, since its spin was shared out differently."], "host_crystal": {"space_group": "F-43m", "a_b_c_Å": {"r²SCAN": [4.357, 4.357, 4.357], "HSE06": [4.349, 4.349, 4.349], "PBEsol": [4.356, 4.356, 4.356], "DD-r²SCAN": [4.344, 4.344, 4.344]}, "volume_per_atom_Å3": {"r²SCAN": 10.34, "HSE06": 10.28, "PBEsol": 10.33, "DD-r²SCAN": 10.25}, "bulk_modulus_GPa": {"r²SCAN": 226, "HSE06": 232, "PBEsol": 221, "DD-r²SCAN": 235}, "elastic_constants_in_r²SCAN_GPa": {"C11": 413, "C12": 133, "C44": 260}, "band_gap_eV": {"r²SCAN": 1.72, "HSE06": 2.22, "PBEsol": 1.24, "DD-r²SCAN": 2.6}, "gap_under_pressure_meV_per_GPa": {"r²SCAN": -2.8, "HSE06": -2.6, "PBEsol": -4.0, "DD-r²SCAN": -1.9}}, "lowest_form": {"charge": 0, "net_spin_μB": 0, "structure_in_r²SCAN": {"point_group_within_0.04_Å": "1", "in_words": "One Ge has 1 C at 2.04 Å and 4 Si at 2.17 to 2.28 Å, and lies 0.15 Å from a site of C, which in the perfect crystal has 4 neighbours at a mean 1.89 Å. One C lies between the sites, with 1 C at 1.46 Å, 1 Si at 1.71 Å, 1 Si at 2.00 Å and 1 Ge at 2.04 Å. The host's other largest moves are Si by 0.69 Å, C by 0.39 Å, C by 0.36 Å and Si by 0.33 Å.", "nearest_atoms_Å": ["C 0.15 0.87 -0.51", "Ge -0.15 -0.87 0.51", "C -0.38 1.35 -1.79", "Si 1.69 0.14 -0.38", "Si -1.22 2.32 -0.44", "Si -1.36 -2.22 -0.68", "Si -1.37 0.31 1.88", "Si 1.19 -2.13 1.81", "C 2.39 1.29 0.80"]}, "Bader_charges_and_volumes_in_r²SCAN": "Ge -1.37 e and 19.4 Å³; C -1.63 e and 11.3 Å³; the perfect host's C -2.89 e and 16.4 Å³; the perfect host's Si +2.89 e and 4.2 Å³", "elastic_dipole_eV": {"r²SCAN": [42.7, 28.8, 31.2, 6.1, 9.8, -7.5], "HSE06": [43.1, 29.1, 30.8, 6.4, 9.8, -7.6], "PBEsol": [40.0, 27.3, 28.6, 6.1, 9.2, -7.6], "DD-r²SCAN": [43.9, 29.5, 31.8, 6.4, 10.0, -7.5]}, "relaxation_volume_Å3": {"r²SCAN": 24.3, "HSE06": 23.7, "PBEsol": 23.1, "DD-r²SCAN": 24.0}}, "saddle": {"charge": 0, "net_spin_μB": 0, "structure_in_r²SCAN": {"point_group_within_0.04_Å": "1", "in_words": "One Ge lies between the sites, with 1 C at 1.88 Å, 2 C at 2.04 to 2.16 Å, 3 Si at 2.23 to 2.30 Å and 1 Si at 2.51 Å. The host's other largest moves are Si by 0.77 Å, Si by 0.69 Å and C by 0.39 Å. The largest moments, in μB, are -0.14 on Si and 0.13 on Si.", "nearest_atoms_Å": ["Ge 0.00 0.00 0.00", "C 0.52 -1.80 0.09", "C 0.13 0.67 -1.92", "C -2.03 0.70 0.23", "Si 1.94 -0.86 -0.69", "Si -1.25 -0.10 1.88", "Si -0.91 1.92 -0.88", "Si 1.33 1.66 1.33"]}, "Bader_charges_and_volumes_in_r²SCAN": "Ge +0.41 e and 11.8 Å³", "elastic_dipole_eV": {"r²SCAN": [30.1, 26.1, 26.2, 5.5, -3.3, -14.7], "DD-r²SCAN": [30.6, 26.7, 26.8, 5.8, -3.9, -14.5]}, "relaxation_volume_Å3": {"r²SCAN": 19.4, "DD-r²SCAN": 19.1}}, "hop": {"largest_moves_between_its_ends": "Ge by (-0.7, -0.4, 1.0) Å, Si by (-0.6, 0.7, -0.6) Å and Si by (-0.7, 0.4, 0.7) Å", "barrier_eV": {"r²SCAN": 1.93, "DD-r²SCAN": 2.11}, "migration_dipole_eV": {"r²SCAN": [-4.2, -8.2, -8.1, 5.5, -3.3, -14.7], "DD-r²SCAN": [-4.5, -8.4, -8.3, 5.8, -3.9, -14.5]}, "migration_volume_Å3": {"r²SCAN": -4.8, "DD-r²SCAN": -4.8}, "slopes_of_the_barrier": {"meV_per_%_of_biaxial_strain": {"(0 0 1)": {"r²SCAN": 72, "DD-r²SCAN": 75}, "(0 1 0)": {"r²SCAN": 69, "DD-r²SCAN": 73}, "(1 0 0)": {"r²SCAN": 136, "DD-r²SCAN": 137}}, "meV_per_%_of_strain_under_uniaxial_stress": {"[1 1 0]": {"r²SCAN": 176, "DD-r²SCAN": 176}, "[1 -1 0]": {"r²SCAN": -100, "DD-r²SCAN": -96}, "[1 0 -1]": {"r²SCAN": 6, "DD-r²SCAN": 2}, "[0 1 1]": {"r²SCAN": 20, "DD-r²SCAN": 18}, "[0 1 -1]": {"r²SCAN": 124, "DD-r²SCAN": 128}, "[1 0 1]": {"r²SCAN": 68, "DD-r²SCAN": 76}}}, "classical_rates_with_an_assumed_prefactor_of_1e13_per_s": {"at_400_°C": {"log10_of_hops_per_s": {"r²SCAN": -1.4, "DD-r²SCAN": -2.8}, "factor_at_1_GPa_of_pressure": {"r²SCAN": 1.7, "DD-r²SCAN": 1.7}, "range_of_the_methods_in_decades": 1.4}, "at_1000_°C": {"log10_of_hops_per_s": {"r²SCAN": 5.4, "DD-r²SCAN": 4.6}, "factor_at_1_GPa_of_pressure": {"r²SCAN": 1.3, "DD-r²SCAN": 1.3}, "range_of_the_methods_in_decades": 0.7}}}, "agreement_of_the_methods": "Each of the defect's volumes and slopes has 2 to 4 methods. Of the 11 that aren't close to zero, they agree on every sign, and their range is a median 3% of the largest size.", "series_in_r²SCAN": {"hydrostatic_pressure": {"volume_change_%": [-1.5, 0.0, 1.5], "pressure_GPa": [3.5, 0.0, -3.29], "lowest_form": {"change_in_formation_energy_meV": [520, 0, -508], "mean_distance_from_Ge_to_its_1_nearest_C_Å": [2.023, 2.04, 2.058]}, "saddle": {"change_in_formation_energy_meV": [417, 0, -408], "mean_distance_from_Ge_to_its_2_nearest_C_Å": [1.946, 1.959, 1.972]}, "barrier_eV": [1.822, 1.926, 2.026]}, "biaxial_strain_on_(0 0 1)_unless_another_is_named": {"strain_%": [-2.0, -1.0, 0.0, 1.0, 2.0], "stress_GPa": [-9.86, -4.76, 0.0, 4.44, 8.59], "volume_change_per_unit_strain": 1.35, "lowest_form": {"plane": ["(1 0 0)", "(1 0 0)", null, "(0 1 0)", "(0 1 0)"], "change_in_formation_energy_meV": [631, 320, 0, -555, -1112], "mean_distance_from_Ge_to_its_1_nearest_C_Å": [1.975, 2.004, 2.04, 2.033, 2.026]}, "saddle": {"plane": ["(1 0 0)", "(1 0 0)", null, "(0 1 0)", "(0 1 0)"], "change_in_formation_energy_meV": [655, 328, 0, -397, -822], "mean_distance_from_Ge_to_its_2_nearest_C_Å": [1.924, 1.941, 1.959, 1.967, 1.978]}, "barrier_eV": [1.95, 1.934, 1.926, 2.083, 2.215]}, "uniaxial_stress_along_[1 1 0]_unless_another_is_named": {"strain_%": [-1.0, 0.0, 1.0], "stress_GPa": [-5.02, 0.0, 4.75], "volume_change_per_unit_strain": 0.72, "lowest_form": {"direction": ["[0 1 -1]", null, "[1 0 1]"], "change_in_formation_energy_meV": [111, 0, -385], "mean_distance_from_Ge_to_its_1_nearest_C_Å": [2.01, 2.04, 2.044]}, "saddle": {"direction": ["[1 1 0]", null, "[1 -1 0]"], "change_in_formation_energy_meV": [65, 0, -361], "mean_distance_from_Ge_to_its_2_nearest_C_Å": [1.957, 1.959, 1.966]}, "barrier_eV": [1.88, 1.926, 1.95]}}, "run_times": ["r²SCAN relaxation and search for lower states of the perfect supercell, in the DFT code (256 atoms): 128 s on 8 vCPUs (AMD EPYC).", "r²SCAN relaxation and search for lower states, in the DFT code (257 atoms): 186 s on 8 vCPUs (AMD EPYC).", "r²SCAN relaxations and searches for lower states under strain of the perfect supercell, in the DFT code, 7 runs (256 atoms): 185 to 572 s each on 8 vCPUs (AMD EPYC).", "r²SCAN relaxations and searches for lower states under strain, in the DFT code (257 atoms): 1,190 s on 8 vCPUs (AMD EPYC).", "r²SCAN saddle search and search for lower states, in the DFT code (257 atoms): 3,481 s on 8 vCPUs (AMD EPYC).", "r²SCAN saddle searches and searches for lower states under strain, in the DFT code (257 atoms): 4,192 s on 8 vCPUs (AMD EPYC).", "HSE06 relaxation and search for lower states of the perfect supercell, in the DFT code (256 atoms): 32 s on one H200.", "HSE06 relaxation and search for lower states, in the DFT code (257 atoms): 28 s on one H200.", "HSE06 saddle search and search for lower states, in the DFT code (257 atoms): 169 s on one H200.", "PBEsol relaxation and search for lower states of the perfect supercell, in the DFT code (256 atoms): 73 s on 8 vCPUs (AMD EPYC).", "PBEsol relaxation and search for lower states, in the DFT code (257 atoms): 110 s on 8 vCPUs (AMD EPYC).", "PBEsol saddle search and search for lower states, in the DFT code (257 atoms): 518 s on 8 vCPUs (AMD EPYC).", "DD-r²SCAN relaxation and search for lower states of the perfect supercell, in the DFT code (256 atoms): 35 s on one H200.", "DD-r²SCAN relaxation and search for lower states, in the DFT code (257 atoms): 43 s on one H200.", "DD-r²SCAN saddle search and search for lower states, in the DFT code (257 atoms): 83 s on one H200."]}